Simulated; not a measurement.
{"formula": "Pd2Te", "space_group": "I4/mmm", "property": "relaxed structure and formation energy", "method": {"name": "r²SCAN", "program": "our DFT code", "known_error": "On compounds other than oxides and halides in our tests, it missed measured formation enthalpies by 0.06 eV per atom and volumes by 1.6% on average. Its competing phases and elements may have used one too. Put on one zero, their energies agreed within 0.13 meV per atom in nine of ten, but about one magnetic run in fifty ended in another state."}, "notes": ["A learned potential took the relaxation's first steps, and DFT finished it. No distortion of lower symmetry was looked for, except any that an order of spins or orbitals brings, so the crystal may be unstable against one.", "The values with spin–orbit coupling rest on a further run, with no atom moved. All the others leave it out. In our tests on six compounds, our DFT code and VASP differed by 0.01 eV per atom on average in the coupling's effect on the formation energy.", "The hull is built from a list of measured and predicted phases of these elements, in the same method. Most of those were relaxed by a learned potential and then loosely by DFT, which in a few left the potential's cell as it was.", "In our tests the cohesive energies of 22 transition metals missed by 0.4 eV per atom on average, and a compound carries its elements' errors in proportion.", "The states at the Fermi level are averaged over about 0.1 eV.", "The formation energy is relative to fcc Pd (ferromagnetic in r²SCAN, unlike the real metal; the moments lower that metal by about 10 meV per Pd atom) and trigonal Te."], "values": {"formation_energy_eV_per_atom": -0.238, "energy_above_hull_meV_per_atom": 106, "cohesive_energy_eV_per_atom": 3.73, "band_gap_eV": 0.0, "states_at_fermi_level_per_eV_per_atom": 0.48, "unenhanced_sommerfeld_coefficient_mJ_per_K2_per_mol_of_atoms": 1.12, "density_g_per_cm3": 10.54, "volume_Å3_per_atom": 17.88, "magnetic_order": "none", "formation_energy_with_spin_orbit_eV_per_atom": -0.225, "band_gap_with_spin_orbit_eV": 0.0, "states_at_fermi_level_with_spin_orbit_per_eV_per_atom": 0.48, "dimensions_of_bonding": 3, "is_polar": false, "nearest_neighbours_Å": {"Pd–Te": 2.7}, "neighbours": {"Pd": "5 Te (1 at 2.70 and 4 at 2.91 Å) and 5 Pd (1 at 2.80 and 4 at 2.87 Å)", "Te": "10 Pd (2 at 2.70 and 8 at 2.91 Å)"}, "lowest_mixture_of_other_formulas": [{"formula": "Pd3Te2", "space_group": "R32", "share_of_atoms": 0.714, "formation_energy_eV_per_atom": -0.398, "structure_is_from": "OQMD"}, {"formula": "Pd5Te", "space_group": "C2/m", "share_of_atoms": 0.286, "formation_energy_eV_per_atom": -0.208, "structure_is_by_analogy": true}], "energy_above_that_mixture_meV_per_atom": 106}, "structure": {"cell": {"a": 3.617, "c": 8.199}, "sites": [["Pd", "4e", 0, 0, 0.3295], ["Te", "2a", 0, 0, 0]], "relaxed_in": "r²SCAN", "before_relaxation": {"source": "a calculated one from the Alexandria database", "space_group": "I4/mmm", "cell": {"a": 3.604, "c": 8.375}, "sites": [["Pd", "4e", 0, 0, 0.3313], ["Te", "2a", 0, 0, 0]]}}, "notes_on_the_results": {"notes": ["Through its 5 Te, Pd shares a face with 1 Pd, edges with 12 Pd, and corners with 17 Pd (Pd–Te–Pd 119 to 180°).", "Another structure of this formula, one from Alexandria in space group Pnma, lies 76 meV per atom below the crystal. That structure has a formation energy of −0.314 eV per atom and 19.1 Å³ per atom, and is listed with 12 atoms in its primitive cell. On its own mesh of k-points, that structure's gap is zero in r²SCAN.", "No lower state came from starting with parallel spins."]}, "run_times": {"relaxation_and_ground_state": ["The learned potential PET-MAD, first guess at the structure, which DFT may not use (3 atoms): 11 s on 4 vCPUs (AMD EPYC).", "Our DFT code, r²SCAN single point, 4 runs (3 atoms): from 6 s (200 k-points, spin-polarised) to 7 s (600 k-points, spin-polarised, light settings) on 4 vCPUs (AMD EPYC), summing to 26 s.", "Our DFT code, r²SCAN relaxation (3 atoms, 800 k-points, 5 steps): 10 s on 4 vCPUs (AMD EPYC).", "Our DFT code, r²SCAN relaxation (3 atoms, 3,888 k-points, 5 steps): 10 s on 16 vCPUs (AMD EPYC).", "Our DFT code, r²SCAN single point with band energies (3 atoms, 864 k-points, bands at 336 k-points): 10 s on 4 vCPUs (AMD EPYC).", "Our DFT code, r²SCAN single point with density of states (3 atoms, 3,087 k-points): 13 s on 4 vCPUs (AMD EPYC).", "Our DFT code, r²SCAN+SOC single point with density of states (3 atoms, 3,087 k-points): 16 s on 16 vCPUs (AMD EPYC).", "Together these used 12 vCPU-minutes."]}}